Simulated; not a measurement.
{"property": "capture of carriers at a defect's level", "host": "monoclinic ZrO₂", "formula": "ZrO2", "space_group": "P2_1/c", "defect": "an interstitial F", "symbol": "F_i", "level": "(+1/0)", "method": "Every value is calculated by DFT, and not measured, in our plane-wave PAW DFT code. Each is under its method's name: the screened hybrid HSE06; DD-r²SCAN, which is r²SCAN with a share of 1/ε∞ = 0.206 of unscreened exact exchange; the middle-range hybrid HISS; or plain r²SCAN, whose gap is too narrow. The cell has 144 sites, on r²SCAN's lattice, with one mean-value k-point and smooth cutoffs centred on 510 eV (HSE06 and HISS) and 570 eV (DD-r²SCAN and r²SCAN). Each charge's start came from a search of many sites, shapes and spins in r²SCAN and HSE06, on an earlier build. HSE06 relaxed those starts. To find two states that a downhill path joins, one charge's structure is then given the other charge and relaxed. Each method relaxed both states at those spins, and followed each along the line through the minima, with closed shells kept unpolarised. Lower electronic states were searched for at both minima's structures, and not at the other points. The points take a looser SCF tolerance than the default, which moved a test's energy by under 0.2 meV. Where the carrier leaves its orbital on the defect, the difference of the two curves is extended as a straight line. Levels have Kumagai and Oba's correction (Phys. Rev. B 89, 195205), and count from that method's own band edges. The ions beyond the cell are added, as a second vibration that a point charge displaces, to the relaxation energies, Huang–Rhys factors, light, barriers and cross-sections. Cross-sections follow Alkauskas, Yan and Van de Walle (Phys. Rev. B 90, 075202), on each method's anharmonic curves. All take HSE06's electron–phonon coupling with the bands within 26 meV of the edge, uncorrected for the cell's charge, and a point charge's Sommerfeld factor at HSE06's harmonic mean mass. That analysis is by our own code. There is no spin–orbit coupling, dispersion term, vibrational entropy or narrowing of the gap by vibrations.", "lab_check": {"result": "This kind missed most of the marks that were set before it was compared with measurements. Only its levels passed. The figures are HSE06's, mostly for Si, Ge and GaN, and no gate oxide or silicon nitride was checked.", "levels": "Passed in HSE06 and DD-r²SCAN, and missed in the other two. 55 of 57 were found, and missed by 0.13 eV on average (10% of the gap), and by up to 0.67. DD-r²SCAN's missed by 0.13, HISS's by 0.18 and r²SCAN's by 0.28. Differences within a host missed by 0.14 eV, which is 90% of their mean size, though those over 0.2 eV had the right sign in 93% of pairs. The only three in oxides (Ga₂O₃ and ZnO) were all about 0.4 eV too shallow (34 to 71% of their depth). HSE06's gaps of GaN and AlN are 8% too narrow, and the other hybrids' 5 to 16% too wide. Oxides' gaps may be further off.", "relaxation_energies": "Missed. 20 were too large by 0.17 eV on average (53% of the measured mean), as an offset and not a factor, and the other hybrids' were larger still. In GaN about 0.07 eV of that comes from how the measured ones are defined. Changes within a host were good to 28%, and those over 0.1 eV had the right sign in 96% of pairs. Ten phonon energies were 37% too low, largely as they leave out the ions beyond the cell.", "light": "Missed. All 16 energies were too low, by 0.45 eV on average (17%; DD-r²SCAN's missed by 12% and HISS's by 11%) and by up to 1.3 in ZnO, though changes over 0.2 eV within a host all had the right sign. Ten widths in GaN were within 11% on average, but their order was unreliable.", "cross_sections": "Missed badly. 30 of 44 got a value. The 16 that release under three times their relaxation energy were off by a median factor of 10, and by up to 10⁵. The other 14 were off by a median factor of about 6,000, and by up to 10¹⁰ or more, nearly all too low, as were all 7 at attractive centres.", "barriers": "Missed. The cross-sections' own had a value for only 11, which missed by 0.02 eV on average, or as much as their size. Of the 16 classical barriers on the curves, 8 were under 0.1 eV, and the rest were 0.12 to 2.3 eV. So a high barrier or a small cross-section here doesn't show that the real capture is slow."}, "known_error": "A random sample, of 69 levels of 25 defects, was repeated in HSE06 in a cell about twice as large, at one k-point. In gaps over 2 eV the levels moved by 0.3% of the gap on average, the relaxation energies by 1.5% of their mean and the barriers by 5% of theirs. In narrower gaps those were 1.3%, 7% and 27%, the last mostly in a few cases. Cross-sections typically moved under twofold, but at worst by over 10⁵ (in Ge). By the later, fuller set of those repeats, about one in nine distances between the minima, and one in seven Huang–Rhys factors, moved by 10% or more. Searching 26 crossings in all coordinates changed their barriers by about 20% of their mean, and lowered 5 by over 0.1 eV. In a small cell, VASP's HSE06 repeated 172 sums of the two relaxation energies to 0.3% of their mean in the wider gaps, and to 0.5% in the narrower. In one more it ended in another electronic state, and was 55% higher. A barrier that rests on an extended curve is rough. Searching 61 defects again, with three times the random moves, found a lower state at 7 of their 183 stable charges (4%).", "definitions": "Q is the mass-weighted distance along the straight line from the higher charge's minimum (x = 0) to the lower's (x = 1). A charge's relaxation energy is its energy at the other's structure above its own minimum. Its phonon energy is from the cell's curvature along Q about that minimum, and its Huang–Rhys factor counts the phonons in its relaxation. A barrier on the curves is the least classical energy at which the two states meet, with the carrier at its band's edge. Tunnelling or a crossing off the line can make a real activation energy far lower, and a repulsive centre's field adds to it. Marcus's is (released − λ)²/4λ, for the mean relaxation energy λ, where the two are within twofold. A capture is inverted if it releases more than the final charge's relaxation energy. Light's energies are vertical ones, between the level and that band's edge. They're given where they lie in the gap and both charges keep the carrier on the defect, and don't show that it glows. A width is at half height, for a Gaussian. It takes one vibration along the line for all those in the cell, and so is narrower than they would give wherever soft and stiff ones both take part. A cross-section is for direct capture by many phonons alone, into one final structure, and is the coefficient over √(3kT/m), with the density-of-states mass. It leaves out capture through excited or hydrogen-like states, other vibrations, Auger capture and light, so a real one can be far larger. The carrier is taken to be in its band, though many oxides trap holes by themselves. A host's atom between the sites, with an empty site beside it, has sometimes just swung aside by about 1 Å, with its bonds whole. A small v is a vacancy.", "notes_with_values_in_HSE06_unless_they_name_another_method": ["In this host HSE06 traps a hole with no defect, about 0.18 eV from its band's edge. So a defect binds one only by as much as its level is deeper than that.", "Some of these results are doubtful; see the notes after them."], "band_gap_eV": {"HSE06": 5.29, "DD-r²SCAN": 6.01, "HISS": 6.14, "r²SCAN": 4.15}, "level_above_valence_band_eV": {"HSE06": 0.68, "DD-r²SCAN": 1.08, "HISS": 1.19, "r²SCAN": 0.03}, "distance_between_the_minima_u½Å": {"HSE06": 3.04, "DD-r²SCAN": 3.05, "HISS": 3.13, "r²SCAN": 2.69}, "longest_move_of_an_atom_Å": {"HSE06": 0.42, "DD-r²SCAN": 0.41, "HISS": 0.43, "r²SCAN": 0.35}, "part_of_each_relaxation_energy_from_ions_beyond_the_cell_eV": 0.27, "states": [{"charge": 1, "net_spin_μB": 2, "structure_in_HSE06": "One F lies between the sites, with 6 O at 2.11 to 2.70 Å and 3 Zr at 2.28 to 2.54 Å.", "relaxation_is_a_rough_one_from_an_extended_curve_in": "HSE06, DD-r²SCAN, HISS and r²SCAN", "relaxation_energy_eV": {"HSE06": 1.2, "DD-r²SCAN": 1.36, "HISS": 1.57, "r²SCAN": 1.01}, "phonon_energy_meV": {"HSE06": 33, "DD-r²SCAN": 33, "HISS": 34, "r²SCAN": 29}, "Huang_Rhys_factor": {"HSE06": 32.0, "DD-r²SCAN": 36.0, "HISS": 41.0, "r²SCAN": 29.0}}, {"charge": 0, "net_spin_μB": 1, "structure_in_HSE06": "One F lies between the sites, with 5 O at 2.08 to 2.56 Å and 3 Zr at 2.25 to 2.47 Å.", "relaxation_energy_eV": {"HSE06": 1.54, "DD-r²SCAN": 1.61, "HISS": 1.72, "r²SCAN": 1.19}, "phonon_energy_meV": {"HSE06": 35, "DD-r²SCAN": 36, "HISS": 36, "r²SCAN": 35}, "Huang_Rhys_factor": {"HSE06": 40.0, "DD-r²SCAN": 41.0, "HISS": 43.0, "r²SCAN": 30.0}}], "electron_capture": {"reaction": "F_i(+1) + e⁻ → F_i(0)", "centre": "attractive", "energy_released_eV": {"HSE06": 4.61, "DD-r²SCAN": 4.93, "HISS": 4.95, "r²SCAN": 4.12}, "barrier_rests_on_an_extended_curve_in": "HSE06, DD-r²SCAN, HISS and r²SCAN", "barrier_on_the_curves_eV": {"r²SCAN": "over 2.5"}, "Marcus's_barrier_eV": {"HSE06": 1.92, "DD-r²SCAN": 2.0, "HISS": 1.66, "r²SCAN": 2.08}, "emitted_light_eV": {"HSE06": 3.07, "DD-r²SCAN": 3.32, "HISS": 3.23, "r²SCAN": 2.93}, "its_width_at_0_K_eV": {"HSE06": 0.57, "DD-r²SCAN": 0.61, "HISS": 0.64, "r²SCAN": 0.49}, "doubts_on_the_cross_section": "An attractive centre often captures much faster through its hydrogen-like states.", "direct_multiphonon_cross_section_at_300_K_cm²": {"HSE06": "under 1e-24", "DD-r²SCAN": "under 1e-24", "HISS": "under 1e-24", "r²SCAN": "under 1e-24"}, "in_HSE06": {"coupling_eV_per_u½Å": 0.0069, "coupling_taken_at": "F_i(+1)", "Sommerfeld_factor_at_300_K": 9.7}}, "hole_capture": {"reaction": "F_i(0) + h⁺ → F_i(+1)", "centre": "neutral", "energy_released_eV": {"HSE06": 0.68, "DD-r²SCAN": 1.08, "HISS": 1.19, "r²SCAN": 0.03}, "barrier_rests_on_an_extended_curve_in": "HSE06, DD-r²SCAN, HISS and r²SCAN", "barrier_on_the_curves_eV": {"HSE06": 0.07, "DD-r²SCAN": 0.02, "HISS": 0.03}, "Marcus's_barrier_eV": {"HSE06": 0.09, "DD-r²SCAN": 0.03, "HISS": 0.03, "r²SCAN": 0.26}, "absorbed_light_that_frees_the_carrier_eV": {"HSE06": 2.22, "DD-r²SCAN": 2.69, "HISS": 2.91, "r²SCAN": 1.22}, "doubts_on_the_cross_section": "A value over 1.3e-14 cm² passes what s-wave scattering allows at 300 K, so it only shows that the capture is very fast.", "direct_multiphonon_cross_section_at_300_K_cm²": {"HSE06": 5.2e-15, "DD-r²SCAN": 3.5e-14, "HISS": 2.3e-14, "r²SCAN": 3e-18}, "its_range_among_the_hybrids_in_decades": 0.8, "in_HSE06": {"coupling_eV_per_u½Å": 0.044, "coupling_taken_at": "F_i(+1)", "Sommerfeld_factor_at_300_K": 1.0, "coefficient_at_300_K_cm³_per_s": 3.3e-08, "cross_section_cm²": {"150 K": 3.6e-15, "450 K": 6.5e-15}, "its_activation_energy_near_300_K_eV": 0.02}}, "agreement_between_methods": {"the_level_lies": {"in the gap's lower half": "HSE06, DD-r²SCAN, HISS and r²SCAN"}, "the_lower_barrier_on_the_curves_is": {"the hole's": "HSE06, DD-r²SCAN, HISS and r²SCAN"}, "the_electron's_capture_is": {"inverted": "HSE06, DD-r²SCAN, HISS and r²SCAN"}, "the_hole's_capture_is": {"not inverted": "HSE06, DD-r²SCAN, HISS and r²SCAN"}, "range_of_λ_among_the_hybrids_as_percent_of_its_mean": 19}, "atoms_in_HSE06": {"orbital_that_takes_the_carrier": "By Löwdin's projections at x = 0.5 and one k-point, which can make like atoms differ, it has 62% on O1 (mostly p), 12% on O8 (mostly p) and 8% on F1 (mostly p), and 3% on the half of the atoms that is furthest from the defect.", "bonds_and_near_distances_that_change_most_Å_from_+1_to_0": ["F1–O1 2.12 → 2.38", "Zr2–O1 2.224 → 2.068", "O7–Zr2 2.198 → 2.336", "Zr4–O1 2.159 → 2.038", "Zr1–O1 2.297 → 2.179", "Zr2–F1 2.280 → 2.376", "Zr4–O9 2.092 → 2.176"], "columns": "atom | place at x = 0, in Å from the defect's middle | move to x = 1, in Å | moments at x = 0 and 1, in μB | Bader charges likewise", "nearest_atoms": ["F1 | 0.00 0.00 0.00 | 0.16 -0.20 0.33 | 0.18 0.11 | -0.72 -0.77", "O1 | 0.20 1.56 -1.42 | -0.03 -0.08 0.07 | 0.74 0.00 | -0.84 -1.32", "O2 | -0.64 0.78 1.91 | -0.04 0.05 0.01 | 0.68 0.71 | -0.88 -0.86", "Zr1 | 0.85 1.98 0.74 | -0.03 -0.05 -0.06 | 0.01 0.01 | 2.75 2.75", "O3 | -0.96 -2.29 0.51 | -0.06 -0.08 0.02 | 0.01 0.00 | -1.32 -1.32", "O4 | 2.40 0.80 -0.23 | 0.04 0.00 0.00 | 0.00 0.00 | -1.38 -1.38", "Zr3 | -2.11 -0.74 1.21 | 0.02 -0.01 -0.01 | 0.01 0.00 | 2.75 2.74", "O5 | -0.47 -1.40 -2.17 | -0.04 0.02 0.05 | 0.00 0.00 | -1.33 -1.34", "O6 | 1.96 -1.80 -0.46 | 0.00 0.00 0.00 | 0.00 0.00 | -1.38 -1.38", "Zr4 | -1.79 2.39 -1.46 | 0.14 -0.03 -0.02 | 0.00 0.00 | 2.72 2.72", "O7 | 2.34 -1.84 -3.07 | 0.01 -0.01 -0.01 | 0.00 0.00 | -1.38 -1.39", "O8 | -0.48 3.81 -2.18 | -0.04 0.12 0.01 | 0.10 0.00 | -1.29 -1.33", "O9 | -3.27 3.47 -0.45 | 0.03 -0.02 -0.01 | 0.00 0.00 | -1.38 -1.39"]}, "curves_in_HSE06": {"columns": "x | Q in u½Å | the cell's energy in eV above its own minimum, of F_i(+1) | of F_i(0). Brackets mark a point that the curve leaves out, as one charge's electrons are changing their state there or before it, and a dash one that wasn't obtained.", "points": ["-1.42 | -4.33 | 2.598 | –", "-1.05 | -3.20 | 1.405 | –", "-0.70 | -2.13 | 0.609 | –", "-0.35 | -1.08 | 0.152 | (1.671)", "0.00 | 0.00 | 0.000 | 1.271", "0.25 | 0.76 | 0.071 | 0.735", "0.50 | 1.52 | 0.270 | 0.330", "0.75 | 2.28 | 0.555 | 0.083", "1.00 | 3.04 | (0.713) | 0.000", "1.32 | 4.02 | (0.851) | 0.144", "1.66 | 5.05 | (1.291) | 0.607", "2.00 | 6.07 | (2.067) | 1.410", "2.34 | 7.12 | (3.243) | 2.615"]}, "host_crystal": {"primitive_cell_Å": ["5.1534 0.0000 -0.0098", "0.0000 5.2249 0.0000", "-0.8617 0.0000 5.2606"], "supercell_matrix": [[-1, -2, -1], [1, -2, 1], [-2, 1, 1]], "nearest_image_Å": 12.5, "means_over_directions_in_r²SCAN": {"optical_permittivity": 4.86, "static_permittivity": 20.1, "mean_longitudinal_optical_phonon_meV": 87}, "masses_of_one_band_and_valley_in_HSE06": {"electron": {"density_of_states": 3.1, "harmonic_mean": 1.4}, "hole": {"density_of_states": 3.3, "harmonic_mean": 2.6}}}, "notes_on_the_results": {"notes_with_values_in_HSE06_unless_they_name_another_method": ["The search for starts, in HSE06 or r²SCAN, met a state well under its own lowest F_i(+1), at this charge or another, in which the host had rearranged further or another defect had formed. That state wasn't taken as a start.", "This F_i(0) lies 0.13 eV above the lowest that was found at that charge, and so is metastable. The level between the two charges' lowest states is at 0.56 eV from the valence band's edge.", "With no defect, this host traps two holes in HSE06 as an O–O bond, and this level is little deeper than that, if at all. "]}, "run_times": ["HSE06 relaxation and search for lower electronic states in our DFT code, 4 runs (145 atoms): 23 to 48 s each on one H200.", "HSE06 in our DFT code: both charges' relaxations, the points of both curves, and the searches for lower electronic states (145 atoms): 194 s on one H200.", "HSE06 relaxation of the perfect supercell, and band edges in the primitive cell, in our DFT code (144 atoms): 16 s on one H200.", "HSE06 electron–phonon couplings with the band edges in our DFT code (145 atoms): 83 s on one H200.", "DD-r²SCAN in our DFT code: both charges' relaxations, the points of both curves, and the searches for lower electronic states (145 atoms): 281 s on one H200.", "DD-r²SCAN relaxation of the perfect supercell, and band edges in the primitive cell, in our DFT code (144 atoms): 15 s on one H200.", "HISS in our DFT code: both charges' relaxations, the points of both curves, and the searches for lower electronic states (145 atoms): 299 s on one H200.", "HISS relaxation of the perfect supercell, and band edges in the primitive cell, in our DFT code (144 atoms): 33 s on one H200.", "r²SCAN in our DFT code: both charges' relaxations, the points of both curves, and the searches for lower electronic states (145 atoms): 1,265 s on 32 vCPUs (Intel Xeon).", "r²SCAN relaxation of the perfect supercell, and band edges in the primitive cell, in our DFT code (144 atoms): 18 s on 32 vCPUs (Intel Xeon)."]}